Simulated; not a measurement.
{"formula": "TiNbPdZn", "space_group": "P4mm", "property": "orbital make-up of the electronic states", "method": {"name": "r²SCAN, with Löwdin's projections of the states", "program": "our DFT code", "known_error": "In our tests on 61 crystals, our DFT code and VASP agreed within 0.05 eV on a centre and 1 point on a share nine times in ten, but another choice of orbitals often changes a share by 10 to 60% of itself, and typically moves a centre by 0.1 eV, or by 0.3 for an early metal's d and 0.7 for a metal's p."}, "notes": ["Our DFT code projects the states on free atoms' orbitals, made orthogonal by Löwdin's method, and our own script averages over energy, so counts and shares are approximate.", "A shell's centre is the mean energy of the middle 80% of its filled states, over all its element's atoms, and its marks are the means around their 10% and 90% points. Its count includes its share of the bonds, so a formally empty shell has one too.", "In our tests against measurement (in arXiv:1505.05245 and arXiv:2007.11150), r²SCAN put the d states of Zn and Cd 1.6 to 3.2 eV too high.", "Energies are from the Fermi level, and states are counted down to −12 eV, or −17 for Ti 3d, Nb 4d and Zn 3d. A shell may have gaps between its marks, so its centre is a mean and needn't be a level. Weight in a distant band can pull a mark far out, and the centre too.", "Densities of states are of both spins, and are converged to about 5%, except beside narrow peaks and in dips. Those at the Fermi level are averaged over about 0.1 eV, so beside a steep edge they take in its tail.", "The rest of the states lies in shells that aren't named, such as most elements' outer s, or in no orbital, as between the atoms. Most metals' empty p shells aren't projected on, so their neighbours' counts and shares take in part of that weight."], "caution": "The crystal's structure or ground state is in some doubt; see the notes after the results.", "structure": {"cell": {"a": 2.821, "c": 7.947}, "sites": [["Ti", "1a", 0, 0, 0], ["Nb", "1b", 0.5, 0.5, 0.2797], ["Pd", "1b", 0.5, 0.5, 0.7602], ["Zn", "1a", 0, 0, 0.5404]], "relaxed_in": "r²SCAN", "starting_structure": "a calculated one from the Alexandria database"}, "values": {"filled_shells": {"Ti 3d": {"electrons_per_atom": 2.8, "centre_eV": -1.53, "lower_mark_eV": -3.9, "upper_mark_eV": -0.3}, "Nb 4d": {"electrons_per_atom": 4.5, "centre_eV": -1.8, "lower_mark_eV": -3.9, "upper_mark_eV": -0.5}, "Pd 4d": {"electrons_per_atom": 9.4, "centre_eV": -3.51, "lower_mark_eV": -5.1, "upper_mark_eV": -1.9}, "Zn 3d": {"electrons_per_atom": 10.0, "centre_eV": -7.38, "lower_mark_eV": -7.7, "upper_mark_eV": -6.8}}, "states_at_the_fermi_level_per_eV_per_atom": 0.75, "mean_states_per_eV_per_atom_in_ranges_from_the_fermi_level": {"−1.5 to 0 eV": 0.85, "−0.3 to 0 eV": 0.68, "0 to 0.3 eV": 0.68, "0 to 1.5 eV": 0.67}, "shares_at_the_fermi_level_percent": {"Ti 3d": 40, "Nb 4d": 36, "Pd 4d": 5, "the rest": 18}, "states_at_the_fermi_level_per_eV_per_atom_of_its_element": {"Ti 3d": 1.2, "Nb 4d": 1.09, "Pd 4d": 0.16, "Zn 3d": 0.014}}, "ground_state": {"method": "r²SCAN", "program": "our DFT code", "energy_above_hull_meV_per_atom": 81, "magnetic_order": "ferromagnetic", "kind_of_order_is_decided_in_this_method": false}, "notes_on_the_results": {"notes": ["Within 1.5 eV of the Fermi level the density of states, per eV and atom and averaged over about 0.1 eV, is highest (1.35) at −0.90 eV. It stays above half of that from −1.43 to −0.53 eV. Within 1.5 eV of the Fermi level it is lowest (0.52) at +0.50 eV.", "The remaining notes are on the crystal's structure and ground state.", "The magnetic order is undecided, since the lowest states are too close to rank with confidence. DFT often gives a metal weak moments that the real one lacks, so this one's may not be real."]}, "run_times": {"this_property": ["Our DFT code, r²SCAN single point with density of states (4 atoms, 845 k-points, 4,761-point k-mesh for the density of states, spin-polarised): 99 s on 4 vCPUs (AMD EPYC)."]}}